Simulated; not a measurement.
{"formula": "Cs3TlNp2O9", "space_group": "P-3m1", "property": "relaxed structure and formation energy", "method": {"name": "r²SCAN", "program": "dft", "known_error": "On compounds of Pa to Cm in our tests, with or without rVV10, it missed over 50 measured formation enthalpies by 0.07 to 0.08 eV per atom and 147 volumes by 2.2% on average."}, "notes": ["A learned potential took the relaxation's first steps, and DFT finished it. No distortion of lower symmetry was looked for, except any that an order of spins or orbitals brings, so the crystal may be unstable against one.", "The values with spin–orbit coupling rest on a further run, with no atom moved. All the others leave it out. With Pa to Cm we haven't tested the coupling's effect on the formation energy against measurement, and it can differ much between functionals and between programs.", "The hull is built from a list of measured and predicted phases of these elements, in the same method. Most of those were relaxed by a learned potential and then loosely by DFT, which in a few left the potential's cell as it was.", "In our tests the cohesive energies of Th to Cm missed by up to 1 eV per atom.", "Without spin–orbit coupling, which lowers free atoms of Tl, Pb, Bi and Po, the cohesive energy is too high.", "A label such as Cs1 counts that element's sites, in the structure's order.", "The formation energy is relative to bcc Cs, hcp Tl, α-Np and O₂ molecules.", "Our list of phases has no other structure of this formula, so none was compared.", "Neptunium has no stable isotope, so this crystal is radioactive.", "Its two gaps alone don't show whether spin–orbit coupling has inverted the bands.", "Where empty 5f levels set the gap, that in r²SCAN can be far narrower than a hybrid functional's, and we haven't tested it against measurement.", "With spin–orbit coupling a gap in r²SCAN is usually too narrow, unless the bands are inverted, so it needn't be nearer the real one than the gap without."], "structure": {"cell": {"a": 6.378, "c": 7.997}, "sites": [["Cs", "1a", 0, 0, 0], ["Cs", "2d", "1/3", "2/3", 0.3519], ["Tl", "1b", 0, 0, 0.5], ["Np", "2d", "1/3", "2/3", 0.8569], ["O", "3e", 0.5, 0, 0], ["O", "6i", 0.192, 0.808, 0.7163]], "relaxed_in": "r²SCAN", "before_relaxation": {"source": "a calculated one from the Alexandria database", "space_group": "P-3m1", "cell": {"a": 6.447, "c": 8.103}, "sites": [["Cs", "1a", 0, 0, 0], ["Cs", "2d", "1/3", "2/3", 0.3511], ["Tl", "1b", 0, 0, 0.5], ["Np", "2d", "1/3", "2/3", 0.8581], ["O", "3e", 0.5, 0, 0], ["O", "6i", 0.1924, 0.8076, 0.7174]]}}, "values": {"formation_energy_eV_per_atom": -2.316, "energy_above_hull_meV_per_atom": 119, "cohesive_energy_eV_per_atom": 4.88, "band_gap_eV": 0.75, "gap_is_direct": true, "least_direct_gap_eV": 0.75, "density_g_per_cm3": 7.2, "volume_Å3_per_atom": 18.78, "magnetic_order": "none", "formation_energy_with_spin_orbit_eV_per_atom": -2.348, "band_gap_with_spin_orbit_eV": 0.48, "least_direct_gap_with_spin_orbit_eV": 0.48, "dimensions_of_bonding": 3, "is_polar": false, "nearest_neighbours_Å": {"Np–O": 1.92, "Tl–O": 2.74, "Cs–O": 3.11}, "neighbours": {"Cs1": "12 O (6 at 3.11 and 6 at 3.19 Å) [CsO₁₂ cuboctahedron]", "Cs2": "12 O (6 at 3.25, 3 at 3.31 and 3 at 3.36 Å) [distorted CsO₁₂ cuboctahedron]", "Tl": "6 O at 2.74 Å [TlO₆ octahedron, angles 84 to 96°]", "Np": "6 O (3 at 1.92 and 3 at 2.17 Å) [NpO₆ octahedron, uneven bonds, angles 88 to 95°]", "O1": "2 Np at 2.17 Å (180° apart) and 4 Cs (2 at 3.19 and 2 at 3.36 Å)", "O2": "1 Np at 1.92 Å, 1 Tl at 2.74 Å and 4 Cs (1 at 3.11, 2 at 3.25 and 1 at 3.31 Å)"}, "shortest_distances_of_other_pairs_Å": {"Cs–Np": 3.86, "Cs–Tl": 3.87}, "lowest_mixture_of_other_formulas": [{"formula": "Cs2NpO4", "space_group": "I4/mmm", "share_of_atoms": 0.467, "formation_energy_eV_per_atom": -2.701, "structure_is_from": "the Materials Project"}, {"formula": "Cs2Np2O7", "space_group": "Pbam", "share_of_atoms": 0.367, "formation_energy_eV_per_atom": -2.848, "structure_is_by_analogy": true}, {"formula": "Tl2O3", "space_group": "Ia-3", "share_of_atoms": 0.167, "formation_energy_eV_per_atom": -0.783, "structure_is_from": "the Materials Project"}], "energy_above_that_mixture_meV_per_atom": 119}, "notes_on_the_results": {"notes": ["Through its 6 O, Tl shares corners with 6 Np. Through its 6 O, Np shares corners with 3 Tl and 3 Np (Np–O–Np 180°). That count leaves out Cs.", "No moments survive from a start with parallel spins.", "The band gap is direct, at A."]}, "run_times": {"relaxation_and_ground_state": ["The learned potential PET-OMat, first guess at the structure, which DFT may not use (15 atoms): 8 s on 4 vCPUs (Intel Xeon).", "r²SCAN single point, 3 runs (15 atoms): from 34 s (144 k-points) to 42 s (36 k-points, spin-polarised) on 4 vCPUs (Intel Xeon), summing to 1.9 min.", "r²SCAN single point (15 atoms, 36 k-points, spin-polarised): 34 s on 16 vCPUs (Intel Xeon).", "r²SCAN relaxation (15 atoms, 100 k-points, 5 steps): 26 s on 16 vCPUs (Intel Xeon).", "r²SCAN single point with band energies (15 atoms, 100 k-points, bands at 84 k-points): 26 s on 16 vCPUs (Intel Xeon).", "r²SCAN single point with band energies, 2 runs (15 atoms, 100 k-points): 27 s (bands at 6 k-points) and 35 s (bands at 11 k-points) on 4 vCPUs (Intel Xeon).", "r²SCAN+SOC single point with band energies, 2 runs (15 atoms, 4×4×4 k-mesh): 1.8 min (bands at 9 k-points) and 3.0 min (with a search for the band edges over many further k-points) on 16 vCPUs (Intel Xeon).", "Together these used 1.8 vCPU-hours."]}}